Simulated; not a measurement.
{"formula": "CoRhPd", "space_group": "Cmcm", "property": "orbital make-up of the electronic states", "method": {"name": "r²SCAN, with Löwdin's projections of the states", "program": "our DFT code", "known_error": "In our tests on 61 crystals, our DFT code and VASP agreed within 0.05 eV on a centre and 1 point on a share nine times in ten, but another choice of orbitals often changes a share by 10 to 60% of itself, and typically moves a centre by 0.1 eV, or by 0.3 for an early metal's d and 0.7 for a metal's p."}, "notes": ["Our DFT code projects the states on free atoms' orbitals, made orthogonal by Löwdin's method, and our own script averages over energy, so counts and shares are approximate.", "A shell's centre is the mean energy of the middle 80% of its filled states, over all its element's atoms, and its marks are the means around their 10% and 90% points. Its count includes its share of the bonds, so a formally empty shell has one too.", "Energies are from the Fermi level, and states are counted down to −12 eV. A shell may have gaps between its marks, so its centre is a mean and needn't be a level. Weight in a distant band can pull a mark far out, and the centre too.", "Densities of states are of both spins, and are converged to about 5%, except beside narrow peaks and in dips. Those at the Fermi level are averaged over about 0.1 eV, so beside a steep edge they take in its tail.", "The rest of the states lies in shells that aren't named, such as most elements' outer s, or in no orbital, as between the atoms. Most metals' empty p shells aren't projected on, so their neighbours' counts and shares take in part of that weight.", "The remaining notes are on the crystal's structure and ground state.", "r²SCAN puts the magnetic metals Cr, Fe and Co too low in energy beside many of their compounds, so one that has been made can seem unstable, most of all where that element is among its competing phases.", "r²SCAN can give a metal moments that are too large, or that the real one lacks, and can choose the wrong order."], "caution": "The crystal's structure or ground state is in some doubt; see the notes after the results.", "structure": {"cell": {"a": 2.68, "b": 15.226, "c": 3.955}, "sites": [["Co", "4c", 0, 0.0401, 0.25], ["Rh", "4c", 0, 0.3946, 0.25], ["Pd", "4c", 0, 0.205, 0.25]], "relaxed_in": "r²SCAN", "starting_structure": "a calculated one from the Alexandria database"}, "values": {"filled_shells": {"Co 3d": {"electrons_per_atom": 7.6, "centre_eV": -3.01, "lower_mark_eV": -5.2, "upper_mark_eV": -0.9}, "Rh 4d": {"electrons_per_atom": 8.3, "centre_eV": -2.71, "lower_mark_eV": -5.2, "upper_mark_eV": -0.7}, "Pd 4d": {"electrons_per_atom": 9.3, "centre_eV": -2.83, "lower_mark_eV": -4.9, "upper_mark_eV": -0.8}}, "states_at_the_fermi_level_per_eV_per_atom": 0.67, "mean_states_per_eV_per_atom_in_ranges_from_the_fermi_level": {"−1.5 to 0 eV": 1.46, "−0.3 to 0 eV": 0.75, "0 to 0.3 eV": 0.63, "0 to 1.5 eV": 0.9}, "shares_at_the_fermi_level_percent": {"Rh 4d": 32, "Co 3d": 31, "Pd 4d": 25, "the rest": 12}, "states_at_the_fermi_level_per_eV_per_atom_of_its_element": {"Co 3d": 0.63, "Rh 4d": 0.64, "Pd 4d": 0.51}}, "ground_state": {"method": "r²SCAN", "program": "our DFT code", "energy_above_hull_meV_per_atom": 20, "magnetic_order": "ferromagnetic", "kind_of_order_is_decided_in_this_method": false}, "notes_on_the_results": {"notes": ["Within 1.5 eV of the Fermi level the density of states, per eV and atom and averaged over about 0.1 eV, is highest (1.94) at −1.30 eV. Within 1.5 eV of the Fermi level it is lowest (0.47) at the upper end of that range.", "The remaining notes are on the crystal's structure and ground state.", "The magnetic order is undecided, since the lowest states are too close to rank with confidence.", "The ground state leaves out spin–orbit coupling, which is strong on Rh, and can change or remove the moments, and with them the order and any gap."]}, "run_times": {"this_property": ["Our DFT code, r²SCAN single point with density of states (6 atoms, 1,521 k-points, 10,625-point k-mesh for the density of states, spin-polarised): 77 s on 16 vCPUs (AMD EPYC)."]}}